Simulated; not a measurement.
{"formula": "Ba2In2Se5", "space_group": "Pbca", "property": "relaxed structure and ground state", "method": {"name": "r²SCAN", "program": "dft", "in_general": "The crystal is relaxed with density functional theory in a plane-wave PAW code, using r²SCAN, a meta-GGA functional, with spin. DFT starts from a learned potential's guess (PET-MAD or PET-OMat) where that lies near the starting structure, and from the starting structure too where the guess goes far. A few collinear magnetic orders are tried wherever a moment survives, and the relaxation keeps the starting symmetry unless such an order lowers it. All this is at 0 K, for perfectly ordered crystals, without zero-point energy, spin–orbit coupling, a Hubbard U or long-range dispersion forces."}, "structure": {"cell": {"a": 12.368, "b": 13.8, "c": 13.324}, "sites": [["Ba", "8c", 0.0031, 0.1931, 0.0281], ["Ba", "8c", 0.2505, 0.6898, 0.7462], ["In", "8c", 0.0597, 0.5508, 0.1979], ["In", "8c", 0.2266, 0.0281, 0.4655], ["Se", "8c", 0.0035, 0.7261, 0.2193], ["Se", "8c", 0.0686, 0.5719, 0.8905], ["Se", "8c", 0.091, 0.0252, 0.8781], ["Se", "8c", 0.2368, 0.0416, 0.1449], ["Se", "8c", 0.2401, 0.2117, 0.4883]], "relaxed_in": "r²SCAN", "starting_structure": "a measured one from the Crystallography Open Database", "before_relaxation": {"space_group": "Pbca", "cell": {"a": 12.225, "b": 13.657, "c": 13.182}, "sites": [["Ba", "8c", 0.0049, 0.1926, 0.0299], ["Ba", "8c", 0.2496, 0.6904, 0.744], ["In", "8c", 0.0602, 0.5511, 0.1957], ["In", "8c", 0.2281, 0.0267, 0.4651], ["Se", "8c", 0.0022, 0.7264, 0.2174], ["Se", "8c", 0.0675, 0.5734, 0.8928], ["Se", "8c", 0.0906, 0.0261, 0.876], ["Se", "8c", 0.2334, 0.0431, 0.1449], ["Se", "8c", 0.2403, 0.2113, 0.4874]]}}, "values": {"volume_Å3_per_atom": 31.59, "density_g_per_cm3": 5.25, "formation_energy_eV_per_atom": -1.521, "cohesive_energy_eV_per_atom": 3.91, "band_gap_eV": 1.93, "least_direct_gap_eV": 1.93, "magnetic_order": "none"}, "measured": ["Measured at an unlisted temperature: a = 12.225 Å, b = 13.657 Å and c = 13.182 Å (Eisenmann and Hofmann, Zeitschrift für anorganische und allgemeine Chemie 580, 151, 1990; COD 1539701). The relaxed volume is 3.3% larger. In the measured cell, the relaxed fractional coordinates put every atom within 0.05 Å of its measured place."], "notes_on_the_results": {"notes": ["Relaxed Ba₂In₂Se₅: space group Pbca, 72 atoms in the primitive cell, 31.59 Å³ per atom, 5.25 g/cm³", "Neighbours: Ba1 has 8 Se at 3.25 to 3.89 Å. Ba2 has 8 Se (7 at 3.29 to 3.50 and 1 at 3.95 Å) [1 more Se at 4.63 Å]. In1 and In2 have 4 Se at 2.53 to 2.65 Å [InSe₄, with angles of 95 to 128°]. Se1 and Se5 have 1 In at 2.53 to 2.56 Å and 4 Ba at 3.26 to 3.50 Å. Se2 has 2 In at 2.59 and 2.60 Å (107° apart) and 2 Ba at 3.38 and 3.53 Å. Se3 has 2 In at 2.64 and 2.65 Å (114° apart) and 3 Ba (1 at 3.25, 1 at 3.46 and 1 at 3.48 Å). Se4 has 2 In at 2.62 Å (96° apart) and 3 Ba (1 at 3.47, 1 at 3.89 and 1 at 3.95 Å). The shortest In–In distance is 3.88 Å.", "Formation energy: −1.521 eV per atom, from bcc Ba (space group Im-3m), tetragonal In (space group I4/mmm) and trigonal Se (space group P3_121).", "Magnetism: no moments survive from a start with parallel spins.", "Band gap (r²SCAN): 1.93 eV, direct, at Γ."]}, "run_times": {"this_calculation": ["The learned potential PET-MAD, first guess at the structure, which DFT may not use (72 atoms): 16 s on 4 vCPUs (Intel Xeon).", "r²SCAN single point (72 atoms, 4 k-points, spin-polarised): 2.2 min on 4 vCPUs (AMD EPYC 9R45).", "r²SCAN single point (72 atoms, 3×3×3 k-mesh): 5 s on one H100 GPU.", "r²SCAN relaxation (72 atoms, 4 k-points, 6 steps): 5 s on one H100 GPU.", "r²SCAN single point with band energies, 2 runs (72 atoms, 4 k-points): 45 s (bands at 5 k-points) and 5.5 min (bands at 42 k-points) on 16 vCPUs (Intel Xeon).", "Together these used 1.8 vCPU-hours and 10 s of an H100."]}}